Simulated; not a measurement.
{"formula": "Ag5PSe4Cl2", "space_group": "Amm2", "property": "spin–orbit splittings at the band edges", "method": {"name": "r²SCAN with spin–orbit coupling", "program": "dft", "known_error": "In our tests on 11 semiconductors with no atom heavier than tellurium, r²SCAN's split-off energies were typically 5% under the measured ones (in Carrier and Wei, arXiv:cond-mat/0403409), while its gaps are usually too narrow, and its spin splittings have had only one test against measurement (Sakano et al., arXiv:1205.3005)."}, "notes": ["The bands, and so the gap, were made self-consistent with spin–orbit coupling, with no atom moved.", "Coordinates of k are in the reciprocal axes of the conventional cell.", "The remaining notes are on the crystal's structure and ground state.", "r²SCAN puts Cu's and Ag's filled d levels too high, so such a compound's gap is typically 0.6 to 1.1 eV too narrow, and can close."], "structure": {"cell": {"a": 7.696, "b": 11.713, "c": 6.28}, "sites": [["Ag", "2a", 0, 0, 0], ["Ag", "8f", 0.2696, 0.2001, 0.4756], ["P", "2b", 0.5, 0, 0.0769], ["Se", "4c", 0.2603, 0, 0.276], ["Se", "4e", 0.5, 0.1508, 0.8556], ["Cl", "4d", 0, 0.1704, 0.7248]], "relaxed_in": "r²SCAN", "starting_structure": "a calculated one, made by putting other elements into a structure from the Materials Project or the Crystallography Open Database and relaxing it with the learned potential PET-OMat"}, "values": {"r²SCAN_gap_without_the_coupling_eV": 1.21, "r²SCAN_gap_with_the_coupling_eV": 1.2, "valence_top_at": "near k = (0.5, 1, 0.31)", "conduction_bottom_at": "Γ", "valence_spin_splitting_meV": 0, "conduction_spin_splitting_meV": 0, "conduction_spin_splitting_coefficient_α_eV_Å": 0.14}, "ground_state": {"method": "r²SCAN", "program": "dft", "energy_above_hull_meV_per_atom": 0, "magnetic_order": "none"}, "notes_on_the_results": {"notes": ["Without the coupling, neither edge is a threefold level that lies clear of the other bands, so no split-off energy is given.", "Spins at the valence edge: the band's two branches lie within 1 meV of each other. The edge is a valley away from the k-points at which time reversal makes them meet, so it has no linear coefficient. Of such points the band comes nearest to the edge at the zone-boundary point k = (0, 1, 0), 35 meV lower, near which its branches part by 2αk, with α of 0.10 eV Å along [0 1 0], 0.05 along [1 0 0], and next to nothing at right angles to both.", "Spins at the conduction edge: the band's two branches lie within 1 meV of each other. Near Γ they part by 2αk, with a linear coefficient α of 0.14 eV Å along [0 1 0], under 0.05 along [1 0 0], and next to nothing at right angles to both. The spins mix Rashba's pattern with Dresselhaus's. Their component along any one axis makes up at most 89% of their squared length, with each direction of k weighted by its splitting squared. Rashba's pattern makes up 81% of the spins' squared length, with the same weights."]}, "run_times": {"this_property": ["r²SCAN+SOC single point with band energies (12 atoms, 36 k-points, with a search for the band edges over many further k-points): 2.2 min on 16 vCPUs (Intel Xeon)."]}}